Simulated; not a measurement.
{"fragment": "SiF4", "formula": "SiF4", "covered_by": "Si*, 18 in the cell, or 14.5 a nm²", "face": "tetragonal WSi₂(112)", "about": "Part of a network of reactions for the thermal atomic layer deposition of WSi2 on itself. The slab was cut from the crystal at rev-vdW-DF2's lattice (a = 3.226, c = 7.858 Å), and is 8.4 Å thick, with its lowest 57% of atoms held and Si outermost. In rev-vdW-DF2 it had the lowest surface energy of 19 endings of 9 low-index faces that aren't polar, each in its smallest cell, at chemical potentials midway between those of the film's equilibria with its two neighbouring solids. In rev-vdW-DF2's tests of this slab with Cl, CO and an adatom, a finer k-mesh than the energies' moved an energy of adsorption by up to 0.005 eV (0.3%), a wider cell (where the site was the same) by 0.04 eV (2.4%), and more held layers by 0.09 eV (5.5%), where the percentages are of those energies' mean size. Its outer atoms shift off their symmetric places, in patterns that lie within 0.02 eV a cell of one another. The film is taken to be this form of the crystal, though it may grow in another, or be amorphous.", "method": "Plane-wave PAW DFT in our DFT code. rev-vdW-DF2 made the structures and vibrations, from starts that learned potentials proposed, and r²SCAN+rVV10, optB88-vdW and RPBE are single points on those structures. optB88-vdW is close kin to rev-vdW-DF2, so their agreement shows little. RPBE has no dispersion, so it binds large fragments too weakly, to the slab and to each other. A star marks what is adsorbed. Energies are electronic, with no zero-point energy unless they say so. PET-MAD ran with D3 dispersion. The slab is W24Si60, with its lowest 48 atoms held, in a cell of 1.24 nm² by 27.5 Å, with a dipole correction. Its k-mesh is 2×2 shifted for structures and 3×3 for energies, which are extrapolated from a Gaussian smearing of 0.2 eV. Each energy had a search for lower electronic states. rev-vdW-DF2's also tested for a magnet, and the other methods have spin only where it found one. In a bond or a structure the slab's atoms are marked (s) and the layer's (l), and z is from the slab's highest atom under the layer alone. Atoms count as bonded within 1.22 times the sum of their covalent radii plus 0.1 Å, and hollows of different stacking aren't told apart. Wavenumbers are with the slab held still, so by the reduced mass the stretch of a bond to one of its atoms is too low, by up to about half where that atom is much the lighter. The layer is held still too, so the stretch of a heavy atom's bond to one of its light atoms can be several times too low. The layer serves as the surface. Its atoms stay near their places in the lowest arrangement found in which all touch the slab, and none of the slab's moves by over about 1.8 Å. Each energy is taken against that layer alone. Whatever the equation names is added to the whole layer. Whether such a layer would form, or last at a process's temperature, isn't tested here.", "the_layer_alone_in_rev-vdW-DF2": {"copies_by_their_bonds": {"Si to 1 Si": 7, "Si to 2 Si and 1 W": 6, "Si to 2 Si": 2, "Si to 1 Si and 1 W": 1, "Si to 3 Si and 1 W": 1, "Si to 3 Si": 1}, "contacts_of_bonding_length_between_copies": {"Si–Si": 27}, "it_rebuilds_the_face": "It moves atoms of the slab by up to about 1.4 Å."}, "known_errors": ["Against 9 binding energies of H, O and small molecules on Ru, Rh and Ir, derived from measurements, the mean absolute error was 0.33 eV (29% of the mean size) in rev-vdW-DF2, 0.49 (43%) in r²SCAN+rVV10, 0.33 (29%) in optB88-vdW and 0.29 (25%) in RPBE. In rev-vdW-DF2, all of them were too strong. RPBE's error is mostly that of NH₃ and two alkanes, which it binds too weakly or not at all. In rev-vdW-DF2, 7 differences between them of over 0.2 eV (0.61 on average) were 25% off, and 100% had the right sign. So rev-vdW-DF2 missed our pass mark (0.2 eV and 25%, with differences under 50% off and 85% right in sign). Trends between faces are barely tested. No measured case had a halogen, a precursor or a large ligand, or was on Mo or a compound.", "That check is of clean faces. Among spectators only two values were checked, water's binding among O on Ru and CO's barrier to burning among O on Rh (with 0.44 of a layer, against the measured 0.5), and the mean absolute error was 0.18 eV (20% of the mean size) in rev-vdW-DF2, 0.33 (37%) in r²SCAN+rVV10, 0.18 (21%) in optB88-vdW and 0.27 (30%) in RPBE. These are too few for a pass.", "A lower arrangement may exist. A fragment that is no step's reactant has seldom had such a start.", "Of 161 random states and tops on covered faces, a search twice as long from another seed found one lower by over 0.1 eV for 29 (18%), by 1.12 eV at most, and only a higher one for 25. It found one for 1 of the 2 that had none.", "In 14 random cases with no spin in the narrower cells, VASP's r²SCAN+rVV10 gave the saddles' heights over their two ends within 0.008 eV of this program's on average (1.0% of their mean size), and 0.04 eV at worst."], "search": "The learned potential PET-MAD relaxed 112 starts, and then 96 changes to the lowest. The starts brought the free molecule down onto the layer, so a lower form may lie behind a barrier. Another learned potential relaxed the lowest again, with more starts. DFT relaxed 5 of the proposed structures.", "reaction": "SiF4(g) → SiF4*", "its_energy_eV": {"covered": {"rev-vdW-DF2": -0.25, "r²SCAN+rVV10": -0.3, "optB88-vdW": -0.34, "RPBE": 0.09, "range": "0.43 eV, 176% of their mean size (0.09 eV without RPBE)", "signs": "differ, but only by RPBE's"}, "clean": {"rev-vdW-DF2": -0.21, "r²SCAN+rVV10": -0.26, "optB88-vdW": -0.29, "RPBE": 0.08}}, "rise_from_the_clean_face_eV": {"rev-vdW-DF2": -0.04, "r²SCAN+rVV10": -0.04, "optB88-vdW": -0.05, "RPBE": 0.01, "range": "0.06 eV, of values near zero (0.01 eV without RPBE)", "signs": "too near zero to tell"}, "in_rev-vdW-DF2": {"bonded": "no bond to the slab", "bonded_on_the_clean_face": "no bond to the slab", "bonds_to_the_slab_Å": "none, and the nearest contact is 3.45 Å", "own_bonds_Å": {"F1–Si2": 1.57, "Si2–F3": 1.57, "Si2–F4": 1.58, "Si2–F5": 1.58}, "bader_charge_e": -0.06, "bader_charges_e": {"F1": -0.83, "Si2": 3.31, "F3": -0.84, "F4": -0.86, "F5": -0.85}, "work_function_eV": {"the_layer_alone": 4.77, "with_it": 4.79}, "wavenumbers_cm-1": "12 19 33 39 41 48 249 250 352 362 366 750 967 975 983", "structure_Å": "F1 0.00 0.00 6.55; Si2 -0.48 -0.84 5.31; F3 -1.55 -1.89 5.78; F4 -1.12 0.14 4.25; F5 0.76 -1.57 4.68"}, "doubts": ["Some of these results are doubtful; see the notes after them."], "notes_on_the_results": {"doubts": ["In rev-vdW-DF2 3 of 5 starts of SiF4* didn't stay as they were. The lowest of those moved an atom of the surface by 1.7 Å, 0.13 eV above the given state."]}, "run_times": ["a search for a fragment's layers with the learned potential PET-MAD (113 atoms): 3,032 s on 16 vCPUs (AMD EPYC).", "anneals by molecular dynamics, and relaxations with a learned potential, and not DFT (102 atoms): 103 s on one shared H100.", "relaxations with a learned potential, and not DFT, 2 runs (102 to 107 atoms): 2 to 23 s each on one shared H100.", "rev-vdW-DF2 relaxation of a slab in our DFT code, 9 runs (102 to 107 atoms): 54 to 455 s each on 16 vCPUs (AMD EPYC, Intel Xeon).", "rev-vdW-DF2 single point on a slab in our DFT code, with a search for lower electronic states, 4 runs (102 to 107 atoms): 28 to 323 s each on 16 vCPUs (AMD EPYC).", "a search for a fragment's poses with the learned potential PET-MAD (107 atoms): 1,229 s on 16 vCPUs (Intel Xeon).", "r²SCAN+rVV10 single point on a slab in our DFT code, with a search for lower electronic states, 2 runs (102 to 107 atoms): 142 to 154 s each on 16 vCPUs (AMD EPYC).", "optB88-vdW single point on a slab in our DFT code, with a search for lower electronic states, 2 runs (102 to 107 atoms): 45 to 57 s each on 16 vCPUs (AMD EPYC).", "RPBE single point on a slab in our DFT code, with a search for lower electronic states, 2 runs (102 to 107 atoms): 47 to 51 s each on 16 vCPUs (AMD EPYC).", "rev-vdW-DF2 force constants of an adsorbate by finite differences in our DFT code (107 atoms): 523 s on 16 vCPUs (AMD EPYC)."]}